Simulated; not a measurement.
{"formula": "Na2O", "space_group": "Fm-3m", "property": "Bader charges", "method": {"name": "r²SCAN, with Bader's analysis of the density", "program": "our DFT code", "known_error": "In our tests on over 100 crystals, our DFT code's and VASP's mean charges of an element differed by 0.01 e in the median, and by about 0.3 e at most, in perchlorates, where our DFT code's match a calculation with all the electrons."}, "notes": ["A Bader charge is not an oxidation state: in a salt it's usually smaller, and in an alloy it also counts how the atoms share the space.", "Our own script averages the atoms' charges, and gives any maximum of the density on a bond between two like atoms of a non-metal or metalloid to those atoms.", "The remaining notes are on the crystal's structure and ground state.", "The gap in r²SCAN is typically 20 to 30% too narrow, by our tests."], "structure": {"cell": {"a": 5.498}, "sites": [["Na", "8c", 0.25, 0.25, 0.25], ["O", "4a", 0, 0, 0]], "relaxed_in": "r²SCAN", "starting_structure": "a measured one from the Crystallography Open Database"}, "values": {"mean_charges_e": {"Na": 0.82, "O": -1.64}, "mean_basin_volumes_Å3": {"Na": 9.1, "O": 23.4}}, "ground_state": {"method": "r²SCAN", "program": "our DFT code", "energy_above_hull_meV_per_atom": 0, "magnetic_order": "none"}, "run_times": {"this_property": ["Our DFT code, r²SCAN single point with Bader charges (3 atoms, 1,024 k-points): 2 s on 4 vCPUs (AMD EPYC)."]}}